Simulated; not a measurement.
{"fragment": "RuCl2", "formula": "RuCl2", "face": "RuAl(100)", "about": "Part of a network of reactions for the thermal atomic layer deposition of RuAl on itself. The slab was cut from the crystal at rev-vdW-DF2's lattice (a = 2.993 Å), and is 8.8 Å thick, with its lowest 57% of atoms held and Al outermost. In rev-vdW-DF2 it had the lowest surface energy of 8 endings of 5 low-index faces that aren't polar, each in its smallest cell, at chemical potentials midway between those of the film's equilibria with its two neighbouring solids. In rev-vdW-DF2's tests of this slab with Cl, CO and an adatom, a finer k-mesh than the energies' moved an energy of adsorption by up to 0.02 eV (0.9%), a wider cell (where the site was the same) by 0.02 eV (0.9%), and more held layers by 0.02 eV (1.2%), where the percentages are of those energies' mean size.", "method": "Plane-wave PAW DFT. rev-vdW-DF2 made the structures and vibrations, from starts that learned potentials proposed, and r²SCAN+rVV10, optB88-vdW and RPBE are single points on those structures. optB88-vdW is close kin to rev-vdW-DF2, so their agreement shows little, and RPBE has no dispersion, so it binds large fragments too weakly. A star marks what is adsorbed. Each fragment is alone in its cell on a clean face, where a film that grows is crowded and rough. Energies are electronic, with no zero-point energy unless they say so. The slab is Al48Ru36, with its lowest 48 atoms held, in a cell of 1.07 nm² by 25 Å, with a dipole correction. Its k-mesh is 2×2 shifted for structures and 3×3 for energies, which are extrapolated from a Gaussian smearing of 0.2 eV. Each energy had a search for lower electronic states. rev-vdW-DF2's also tested for a magnet, and the other methods have spin only where it found one. Free molecules and solids were relaxed in rev-vdW-DF2 too, in cells and meshes of their own, and each method has one cutoff for them and the slab. Atoms count as bonded within 1.22 times the sum of their covalent radii plus 0.1 Å, and hollows of different stacking aren't told apart. Wavenumbers are with the slab held still, so by the reduced mass the stretch of a bond to one of its atoms is too low, by up to about half where that atom is much the lighter.", "search": "The learned potential PET-MAD relaxed 112 starts, which were made by docking it at random sites. It then tried 64 changes to the lowest. Another learned potential relaxed 144 more starts. DFT relaxed 5 of the proposed structures.", "known_errors": ["Against 9 binding energies of H, O and small molecules on Ru, Rh and Ir, derived from measurements, the mean absolute error was 0.33 eV (29% of the mean size) in rev-vdW-DF2, 0.49 (43%) in r²SCAN+rVV10, 0.33 (29%) in optB88-vdW and 0.29 (25%) in RPBE. In rev-vdW-DF2, all of them were too strong. RPBE's error is mostly that of NH₃ and two alkanes, which it binds too weakly or not at all. In rev-vdW-DF2, 7 differences between them of over 0.2 eV (0.61 on average) were 25% off, and 100% had the right sign. So rev-vdW-DF2 missed our pass mark (0.2 eV and 25%, with differences under 50% off and 85% right in sign). Trends between faces are barely tested. No measured case had a halogen, a precursor or a large ligand, or was on Mo or a compound.", "In all 26 whole reactions that were checked against tabulated enthalpies (of metal halides, carbonyls and RuO₄), all four methods put the way from the gaseous precursor to the film too far uphill, by a mean 1.6 to 1.9 eV a molecule (47% to 57% of the mean size). Their spread doesn't show this error, and how it's shared among the steps is unknown.", "A random 75 early fragments were searched again, about three times as hard and from another seed. In rev-vdW-DF2 that found a state over 0.1 eV lower (3% of a mean formation energy) in 6 of them, by at most 0.8 eV. The larger ones among them had had about 50 to 65 starts on PET-MAD, where later ones have 112."], "first_starts_that_became_something_else_on_PET-MAD": {"RuCl* + Cl*": 14}, "formation_energy_eV": {"reaction": "Ru(solid) + 2 HCl(g) → RuCl2* + H2(g)", "rev-vdW-DF2": -1.85, "r²SCAN+rVV10": -1.82, "optB88-vdW": -2.11, "RPBE": -1.57, "range": "0.54 eV, 29% of their mean size (0.29 eV without RPBE)", "signs": "agree"}, "in_rev-vdW-DF2": {"bonded": "Ru to 4 Al and 1 Ru; Cl to 1 Al (×2)", "bonds_to_the_slab_Å": {"Ru1–Al(s)": [2.53, 2.53, 2.65, 2.65], "Ru1–Ru(s)": [3.1], "Cl2–Al(s)": [2.33], "Cl3–Al(s)": [2.33]}, "own_bonds_Å": {"Ru1–Cl2": 2.38, "Ru1–Cl3": 2.38}, "bader_charge_e": -2.39, "bader_charges_e": {"Ru1": -0.94, "Cl2": -0.73, "Cl3": -0.73}, "work_function_eV": {"clean": 3.36, "with_it": 4.21}, "d_band_centre_of_the_bonded_atoms_when_clean_eV": -1.24, "largest_move_of_a_slab_atom_Å": 0.21, "poses_and_their_eV_above_it_on_the_structures_mesh": [["Ru to 4 Al and 1 Ru; Cl to 1 Al (×2)", 0.0], ["Ru to 4 Al and 1 Ru; Cl to 1 Al (×2)", 0.21], ["Ru to 2 Al; Cl to 1 Al (×2)", 0.38]], "structure_Å": "Ru1 0.00 0.00 1.73; Cl2 -0.43 2.23 2.44; Cl3 0.43 -2.23 2.44; Ru(s) 0.00 0.00 -1.37; Al(s) 0.41 -2.06 0.11; Al(s) -0.41 2.05 0.11; Al(s) 1.95 0.39 0.16; Al(s) -1.95 -0.39 0.16"}, "run_times": ["a search for a fragment's poses with the learned potential PET-MAD (87 atoms): 421 s on 16 vCPUs (AMD EPYC).", "relaxations with a learned potential, and not DFT (87 atoms): 21 s on one shared H100.", "rev-vdW-DF2 relaxation of a slab, 6 runs (84 to 87 atoms): 28 to 252 s each on 16 vCPUs (AMD EPYC, Intel Xeon).", "rev-vdW-DF2 single point on a slab, with a search for lower electronic states, 3 runs (84 to 87 atoms): 19 to 382 s each on 16 vCPUs (AMD EPYC).", "r²SCAN+rVV10 single point on a slab, with a search for lower electronic states, 2 runs (84 to 87 atoms): 89 to 167 s each on 16 vCPUs (AMD EPYC).", "optB88-vdW single point on a slab, with a search for lower electronic states, 2 runs (84 to 87 atoms): 42 to 56 s each on 16 vCPUs (AMD EPYC).", "RPBE single point on a slab, with a search for lower electronic states, 2 runs (84 to 87 atoms): 21 to 45 s each on 16 vCPUs (AMD EPYC).", "rev-vdW-DF2 force constants of an adsorbate by finite differences in the DFT code (87 atoms): 286 s on 16 vCPUs (AMD EPYC)."]}